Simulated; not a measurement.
{"formula": "Rb2PmPuTe4", "space_group": "P2/m", "property": "effective masses", "method": {"name": "r²SCAN+rVV10 without spin–orbit coupling or phonons, as the bare bands' conductivity masses, averaged over each edge's carriers at 300 K", "program": "Our DFT code and BoltzTraP2 26.3.1", "known_error": "We have no test on magnets or on bands as narrow as its electrons', whose masses depend strongly on the functional, and whose real carriers often hop as small polarons."}, "notes": ["A carrier's mass is the harmonic mean over directions.", "The distance to the next band is the least at one k-point, among the states within 0.1 eV of the edge.", "Real 4f levels, which are left out, can lie within the gap, and then take the place of a band edge.", "The moments are held in their order, which a real crystal may have lost at 300 K. Another order, even of nearly the same energy, can halve or double a heavy mass.", "In reality an actinide's 5f bands are much changed by spin–orbit coupling and by correlation, which are left out, so the figures for any edge that is made of them are only a rough guide.", "The remaining notes are on the crystal's structure and ground state.", "Pm is calculated as trivalent, with its 4f electrons held in the core, so their moment and levels are left out. Its PAW file is pslibrary's, regenerated with an added f projector that was set by agreement with VASP.", "A partly filled 5f shell has several states in r²SCAN, and a calculation can end in one that is up to 0.1 eV per atom above the lowest, with another gap and another ranking of the magnetic orders.", "With moments on an open 5f shell, the gap in r²SCAN+rVV10 was typically one to two thirds of HSE06's in our tests, both without spin–orbit coupling, which may narrow them.", "With spin–orbit coupling a gap in r²SCAN+rVV10 is usually too narrow, so it needn't be nearer the real one than the gap without.", "The ground state's values with spin–orbit coupling are our DFT code's without it, plus the changes that VASP finds in r²SCAN, since our DFT code can't add it with our PAW files that hold 4f electrons in the core.", "r²SCAN+rVV10 can choose the wrong magnetic order, or give one to a crystal that really has none."], "caution": "Some of these results are doubtful; see the notes after them.", "structure": {"cell": {"a": 7.929, "b": 4.619, "c": 8.818, "beta": 107.64}, "sites": [["Rb", "1a", 0, 0, 0], ["Rb", "1e", 0.5, 0.5, 0], ["Pm", "1f", 0, 0.5, 0.5], ["Pu", "1g", 0.5, 0, 0.5], ["Te", "2m", 0.236, 0, 0.7061], ["Te", "2n", 0.2659, 0.5, 0.2954]], "relaxed_in": "r²SCAN+rVV10", "starting_structure": "a calculated one from the Alexandria database"}, "values": {"electron_mass_mₑ": 11, "electron_masses_by_direction_mₑ": {"at 4° from a": 4.9, "along b": 22, "at 4° from the normal to the ab plane": 40}, "electron_density_of_states_mass_mₑ": 9.9, "effective_density_of_conduction_states_at_300_K_per_cm3": 7.8e+20, "distance_to_the_next_conduction_band_of_its_spin_eV": 0.02, "hole_mass_mₑ": 0.64, "hole_masses_by_direction_mₑ": {"along b": 0.32, "at 3° from a": 0.78, "at 3° from the normal to the ab plane": 3.7}, "hole_density_of_states_mass_mₑ": 0.8, "effective_density_of_valence_states_at_300_K_per_cm3": 1.8e+19, "distance_to_the_next_valence_band_of_its_spin_eV": 0.11}, "ground_state": {"method": "r²SCAN+rVV10", "program": "our DFT code", "energy_above_hull_meV_per_atom": 0, "magnetic_order_without_4f_moments": "antiferromagnetic"}, "notes_on_the_results": {"notes": ["HSE06 puts a band edge in another valley, so the masses may differ from these.", "The gap of these bands, 0.76 eV, is well under HSE06's, 1.90, so their edges may be other states than the real ones, or have other shapes.", "The magnetic cell is twice as large as the crystal's primitive cell. That folds the bands, so the next band can be the same one, brought from another wavevector.", "The remaining notes are on the crystal's structure and ground state.", "The ground state's moments on plutonium are the spins alone, without the orbital moments that spin–orbit coupling brings. The real moments on plutonium, and their order, may be quite different, or they may vanish.", "The ground state's band edges weren't searched for again with spin–orbit coupling, so its gap with that may be too wide."]}, "run_times": {"this_property": ["Our DFT code, r²SCAN+rVV10 single point with band energies, 6 runs (16 atoms, 4×4×4 k-mesh, spin-polarised): from 1.9 min (bands at 30 k-points) to 6.6 min (bands at 320 k-points) on 16 vCPUs (Intel Xeon), summing to 28 min.", "BoltzTraP2, band interpolation and Boltzmann transport (16 atoms, 12 bands, 617 irreducible k-points): 16 s on 4 vCPUs (Intel Xeon).", "Together these used 7.4 vCPU-hours."]}}